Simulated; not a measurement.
{"step": "H in the O vacancy → the vacancy + H on a nearby anion, in a cell of charge +1", "site": "a vacancy of O", "place": "0.6 Å into the amorphous SiO₂ from interface 2, monoclinic HfO₂(001) over amorphous SiO₂", "stack": "monoclinic HfO₂(001) on amorphous SiO₂", "series": ["the step H in the O vacancy → the vacancy + H on a nearby anion, in a cell of charge +1, at the O vacancy of amorphous SiO₂ in a stack of monoclinic HfO₂(001) on amorphous SiO₂, by its depth at interface 2, monoclinic HfO₂(001) over amorphous SiO₂"], "model": "The clean cell has 267 atoms and is 11.5 × 11.6 Å in the plane. It repeats 13 Å of monoclinic HfO₂ and 14 Å of amorphous SiO₂, with no vacuum. The periodic stack has 13 Å of monoclinic HfO₂(001), at its own lattice, and 14 Å of amorphous SiO₂, with two abrupt interfaces and no hydrogen. The glass was melted and quenched between the crystal's faces, with springs to keep the crystal whole, on the learned potential NEP89, and then annealed on the learned potential PET-MAD, while a restraint kept the layers from polarising along the normal. This one was chosen from 8 that r²SCAN relaxed, by their energies, gaps, built-in fields and odd coordinations. r²SCAN aged it by keeping whichever of 377 local disturbances lowered it, and relaxed its atoms and its period. It is one model of many possible local structures.", "method": "Plane-wave PAW DFT in our DFT code, with waves that fade out about a cutoff of 510 eV and end at 561, the one k-point (¼, ¼, ¼) and 0.01 eV of Gaussian smearing. A model of springs sketched routes for this step, with its possible partners and the sides from which they meet. A learned potential followed those, and proposed 4 routes. The meta-GGA r²SCAN took a single point at each one's top, and relaxed the ends of each, with all atoms free in a fixed lattice. It ran a climbing-image nudged elastic band of five inner images on 3 of them, and the one with about the lowest top is given, with a preference for the named bonds and for low ends. The screened hybrid HSE06 then relaxed that route's ends and band again. The values in the double range-separated hybrid HISS are single points on HSE06's structures. A charge's periodic images are removed by this study's own solution of Komsa and Pasquarello's model for layered dielectrics. A band edge is the bulk's in the same functional, lined up by the potential in its layer. Every functional's start, top and end were solved with a search for lower electronic states. This is one step at one site of one model, and another mechanism can be lower. The energies have no vibrations, tunnelling or temperature.", "known_errors": "Against 10 measured activation energies of H₂'s reaction with dangling bonds and of the H's loss, with zero-point terms, HSE06 was 0.35 eV off on average (16% of their size). That missed our marks, but beat predicting no change between like cases. The others' mean misses were: HISS 0.36 eV (17%), r²SCAN 0.39 eV (18%). At the Si and Ge of a channel, its barriers counted from H₂ in the gas were on average 0.33 eV too low (21%), and its energies to free an H atom 0.48 eV too high (18%). Some of the measured barriers count from H₂ dissolved in the oxide, which could move that first error by 0.1 eV (6%) either way. Those are all in Si, SiGe, SiC or SiO₂, and no other material's, passivant's or step's energy was checked. In 162 cases drawn at random, a wider search from another seed found a top over 0.1 eV lower in r²SCAN for 11, by up to 1.05 eV (65% of its barrier). In 124 cases, VASP's r²SCAN barrier on the same structures differed by 0.01 eV on average (0.9%).", "notes": ["In r²SCAN the end lies under 0.03 eV below the top, and so is hardly a minimum.", "In r²SCAN another route's end, with the products placed otherwise, lies 0.42 eV under this one's, so the barrier from there is that much higher.", "The two paths differ in whether Hf4–O137 changes, so some of the functionals' spread may come from that."], "conventions": "The reaction energy is the end's less the start's. Each is this route's own local minimum, with the reactants or the products side by side, and their lowest form can lie well under it. Atoms keep their numbers in the clean stack, but for added ones and the site's own H, which follow those, and z runs across the layers. Each near atom is given in one periodic image, so a bond may cross the cell's edge. An IAO charge is an atom's charge in our DFT code's intrinsic atomic orbitals. This thin cell's gap is wider than the bulk's, so it can hold a carrier on atoms that it would leave in a thick layer.", "bonds_in_HSE06": {"broken": ["Si172–H268"], "formed": ["Hf4–O137", "O127–H268"]}, "barrier_eV": {"HSE06": 2.57, "HISS": 2.81, "r²SCAN": 2.65}, "reverse_barrier_eV": {"HSE06": 0.04, "HISS": 0.05, "r²SCAN": 0.02}, "reaction_energy_eV": {"HSE06": 2.52, "HISS": 2.76, "r²SCAN": 2.63}, "agreement_of_the_functionals": {"spread_of_the_barrier": "0.24 eV, or 9% of HSE06's barrier", "all_give_the_reaction_energy_one_sign": true}, "paths": {"HSE06": {"distance_along_it_angstrom": [0.0, 0.52, 1.01, 1.56, 2.14, 2.64, 3.11], "uncorrected_energy_eV": [0.0, 0.05, 0.28, 1.01, 2.42, 2.58, 2.54], "lengths_angstrom": {"Hf1–H268": [2.58, 2.43, 2.28, 2.18, 2.11, 2.21, 2.46], "Hf4–O137": [2.93, 2.77, 2.69, 2.66, 2.64, 2.65, 2.63], "O127–H268": [2.76, 2.58, 2.27, 1.85, 1.25, 1.0, 1.0], "Si172–H268": [1.47, 1.47, 1.46, 1.48, 1.74, 2.02, 2.2]}}, "r²SCAN": {"distance_along_it_angstrom": [0.0, 0.51, 1.12, 1.65, 2.23, 2.76, 3.06], "uncorrected_energy_eV": [0.0, 0.04, 0.4, 1.26, 2.53, 2.67, 2.65], "lengths_angstrom": {"Hf1–H268": [2.56, 2.42, 2.24, 2.15, 2.11, 2.28, 2.45], "O127–H268": [2.75, 2.58, 2.19, 1.75, 1.17, 1.0, 1.0], "Si172–H268": [1.48, 1.47, 1.46, 1.5, 1.81, 2.08, 2.2]}}}, "hydrogen's_vibrations_in_r²SCAN": {"moving_atoms_with_all_others_held": ["H268"], "harmonic_modes_per_cm": {"start": [833, 940, 2195], "top": [442, 1174, 2934], "end": [883, 1103, 2913]}, "note": "The top's unstable mode needs atoms that are held here, so it isn't among these, and the top's zero-point term keeps a mode too many.", "zero_point_energy_to_add_eV": {"barrier": {"H": 0.036, "D": 0.026}, "reverse_barrier": {"H": -0.022, "D": -0.015}, "reaction_energy": {"H": 0.058, "D": 0.041}}}, "rates": {"about": "Estimates as (kT/h) exp(−barrier/kT), with any zero-point term above, and with no entropy or tunnelling. They are for atoms that already lie as at that end, so the supply of a reactant isn't in them. A barrier under 0.15 eV has none, nor has a path with no top between its ends, or an end that is held or that lies over a dip. The isotope ratio is from the harmonic partition functions of the modes above. An error of 0.1 eV is a factor of 18 at 125 °C, and of 6 at 400 °C.", "forward at 125 °C": {"log10_per_second": {"HSE06": -20.1, "HISS": -23.1, "r²SCAN": -21.1}, "spread_in_decades": 3.0, "rate_over_that_with_D_for_every_moving_H": 0.7}, "forward at 400 °C": {"log10_per_second": {"HSE06": -6.4, "HISS": -8.2, "r²SCAN": -7.0}, "spread_in_decades": 1.8, "rate_over_that_with_D_for_every_moving_H": 0.8}}, "electrons_in_HSE06": {"gap of monoclinic HfO₂, eV": 5.68, "start": {"iao_charges": {"H268": -0.22, "Si172": 1.55, "Hf1": 1.6, "O127": -0.76}}, "top": {"iao_charges": {"H268": 0.3, "Si172": 0.97, "Hf1": 1.54, "O127": -0.72}, "localised orbitals over the valence edge of monoclinic HfO₂": [{"eV": 1.71, "spin": "both", "filling": 1.0, "largest_shares": {"Si172": 0.4, "H268": 0.13, "O193": 0.08, "O230": 0.06}}, {"eV": 5.51, "spin": "both", "filling": 0.0, "largest_shares": {"Hf1": 0.23, "Hf7": 0.1, "H268": 0.08, "O258": 0.06}}]}, "end": {"iao_charges": {"H268": 0.35, "Si172": 0.94, "Hf1": 1.54, "O127": -0.72}, "localised orbitals over the valence edge of monoclinic HfO₂": [{"eV": 1.76, "spin": "both", "filling": 1.0, "largest_shares": {"Si172": 0.47}}, {"eV": 5.58, "spin": "both", "filling": 0.0, "largest_shares": {"Hf1": 0.22, "Hf7": 0.11, "O258": 0.06, "H268": 0.06}}]}}, "ends_in_HSE06": {"start": [{"atom": "H268", "bonds_angstrom": {"Si172": 1.474}}, {"atom": "Si172", "bonds_angstrom": {"H268": 1.474, "O229": 1.596, "O230": 1.611, "O193": 1.625}, "bond_angles_degrees": [100.2, 106.6, 109.7, 110.9, 114.3, 115.3]}, {"atom": "Hf1", "bonds_angstrom": {"O115": 2.02, "O127": 2.03, "O252": 2.075, "O217": 2.088, "O258": 2.19, "O103": 2.214}}, {"atom": "O127", "bonds_angstrom": {"Hf1": 2.03, "Hf10": 2.084, "Hf11": 2.134}, "bond_angles_degrees": [103.6, 111.3, 144.9]}], "end": [{"atom": "H268", "bonds_angstrom": {"O127": 0.999}}, {"atom": "Si172", "bonds_angstrom": {"O229": 1.649, "O230": 1.692, "O193": 1.74}, "bond_angles_degrees": [90.4, 100.2, 105.3]}, {"atom": "Hf1", "bonds_angstrom": {"O252": 2.014, "O217": 2.076, "O115": 2.076, "O258": 2.146, "O127": 2.17, "O103": 2.278}}, {"atom": "O127", "bonds_angstrom": {"H268": 0.999, "Hf1": 2.17, "Hf11": 2.188, "Hf10": 2.205}, "bond_angles_degrees": [79.3, 93.8, 94.6, 105.0, 113.5, 141.4]}]}, "near_atoms_in_HSE06_angstrom": {"start": {"H268": [-0.02, 0.44, -1.95], "O127": [0.53, 0.33, 0.75], "O193": [-0.38, -1.79, -0.63], "Si172": [-0.37, -0.99, -2.04], "Hf1": [0.03, 2.14, -0.02], "Hf10": [1.59, -1.44, 0.41], "O103": [-1.38, 1.69, 1.63], "Hf11": [-0.51, -0.06, 2.57], "O119": [-2.24, -0.84, 1.32], "O137": [2.37, -0.31, -1.11], "O96": [0.35, -1.88, 2.08], "O258": [-1.87, 1.74, -1.04], "O217": [2.0, 2.24, -0.71], "O230": [-1.92, -1.15, -2.46], "O229": [0.66, -1.65, -3.07], "Hf2": [-2.29, -2.52, 0.11], "Si180": [2.84, 1.15, -1.61], "O86": [1.23, 0.57, 3.37], "O101": [3.14, -0.72, 1.61], "O115": [0.13, 3.7, 1.27], "O252": [-0.03, 3.75, -1.33], "O144": [2.86, 1.38, -3.2], "O148": [-2.79, 1.09, -3.46], "O200": [0.77, 2.67, -3.71], "Hf4": [5.14, -0.23, -0.16]}, "top, those over 0.1 Å from the start": {"H268": [0.0, 0.0, 0.0], "Si172": [-0.33, -0.69, -1.87], "Hf1": [-0.03, 2.21, -0.17], "Hf10": [1.66, -1.55, 0.43], "O137": [2.54, -0.32, -0.96], "O258": [-1.97, 1.89, -1.04], "O230": [-1.9, -1.09, -2.31], "O229": [0.67, -1.45, -2.93], "O200": [0.76, 2.74, -3.81]}, "end, those over 0.1 Å from the start": {"H268": [-0.16, -0.26, 0.23], "O193": [-0.32, -1.65, -0.56], "Si172": [-0.29, -0.59, -1.94], "Hf1": [-0.04, 2.16, -0.19], "Hf10": [1.67, -1.55, 0.43], "O137": [2.56, -0.31, -0.95], "O258": [-1.98, 1.86, -1.04], "O230": [-1.87, -1.06, -2.34], "O229": [0.68, -1.45, -2.95], "O252": [-0.03, 3.75, -1.43], "O144": [2.77, 1.35, -3.18], "O200": [0.75, 2.74, -3.85]}}, "other_routes_in_r²SCAN": ["Its top lies 0.01 eV over the given one's.", "Its top lies 0.20 eV over the given one's."], "run_times": ["r²SCAN relaxation in our DFT code (267 atoms): 128 s on 16 vCPUs (AMD EPYC).", "r²SCAN single point with a search for lower states in our DFT code, 4 runs (267 atoms): 174 to 904 s each on 32 vCPUs (AMD EPYC, AMD EPYC 9755, Intel Xeon).", "sketches of the reaction's routes from a model of springs: 3 s on 2 vCPUs (Intel Xeon).", "searches for saddles and their ends with a learned potential, and not DFT (267 atoms): 64 s on one shared H100.", "r²SCAN single point in our DFT code, 4 runs (267 atoms): 79 to 295 s each on 16 vCPUs (AMD EPYC, Intel Xeon).", "r²SCAN relaxation of a reaction's end in our DFT code, 8 runs (267 atoms): 164 to 655 s each on 16 vCPUs (AMD EPYC, AMD EPYC 9755, Intel Xeon).", "r²SCAN elastic band in our DFT code, 3 runs (267 atoms): 916 to 1,458 s each on 32 vCPUs (AMD EPYC 9755, Intel Xeon).", "HSE06 relaxation in our DFT code (267 atoms): 445 s on 32 vCPUs (AMD EPYC).", "HSE06 single point with a search for lower states in our DFT code (267 atoms): 61 s on one H200.", "HSE06 relaxation of a reaction's end in our DFT code, 2 runs (267 atoms): 618 to 747 s each on 32 vCPUs (AMD EPYC 9755, Intel Xeon).", "HSE06 elastic band in our DFT code (267 atoms): 119 s on one H100.", "HSE06 single point with a search for lower states in our DFT code, 3 runs (267 atoms): 64 to 66 s each on one H100.", "HISS single point with a search for lower states in our DFT code, 3 runs (267 atoms): 81 to 85 s each on one H100.", "HISS single point with a search for lower states in our DFT code (267 atoms): 89 s on one H200.", "r²SCAN displacements of hydrogen in our DFT code, 3 runs (267 atoms): 308 to 876 s each on 16 vCPUs (AMD EPYC, Intel Xeon)."]}